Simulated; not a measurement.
{"formula": "Cu2CdSiSeS3", "space_group": "Cm", "property": "Raman spectrum", "method": {"name": "harmonic modes at Γ, from force constants, Born charges and Raman tensors by perturbation theory in r²SCAN, with Placzek's formula for a powder's areas at 532 nm and 300 K, off resonance", "program": "The DFT code, with our own scripts for the modes, their symmetries and their areas", "known_error": "In our tests on 40 insulators, half of 110 measured Raman lines were met within 1.4%, and nine in ten within 7%; the line of largest area was the one that is measured strongest in 8 of 10 crystals (whose spectra we took from memory), and no efficiency was set against a measured one."}, "notes": ["Strongest means of largest area. Widths aren't calculated, and a narrow line may stand taller.", "Only a few kinds of bond are examined in naming a mode's motion, so it may also stretch others.", "The remaining notes are on the crystal's structure and ground state.", "r²SCAN puts Cu's and Ag's filled d levels too high, so such a compound's gap is typically 0.6 to 1.1 eV too narrow, and can close."], "caution": "Some of these results are doubtful; see the notes after them.", "structure": {"cell": {"a": 7.823, "b": 7.805, "c": 6.473, "beta": 126.49}, "sites": [["Cu", "4b", 0, 0.2357, 0], ["Cd", "2a", 0.4908, 0, 0.4784], ["Si", "2a", 0.9813, 0, 0.4806], ["Se", "2a", 0.3443, 0, 0.7537], ["S", "2a", 0.8945, 0, 0.7394], ["S", "4b", 0.3595, 0.2823, 0.2265]], "relaxed_in": "r²SCAN", "starting_structure": "a calculated one from the Open Quantum Materials Database"}, "values": {"lines_allowed_by_symmetry": 21, "strongest_line_cm-1": 338, "strongest_line_percent_of_area": 27, "strongest_line_efficiency_1e-9_per_cm_per_sr": 2000, "total_efficiency_1e-9_per_cm_per_sr": 7200, "lines": [{"frequency_cm-1": 56, "symmetry": "A′", "area_percent_of_strongest": "<1", "kinetic_energy_and_motion": "Cu 41%, Cd 38%"}, {"frequency_cm-1": 57, "symmetry": "A″", "area_percent_of_strongest": "<1", "kinetic_energy_and_motion": "Cd 49%, Cu 30%"}, {"frequency_cm-1": 77, "symmetry": "A″", "area_percent_of_strongest": 3, "kinetic_energy_and_motion": "Cu 89%"}, {"frequency_cm-1": 83, "symmetry": "A′", "area_percent_of_strongest": 4, "kinetic_energy_and_motion": "Cd 65%"}, {"frequency_cm-1": 109, "symmetry": "A′", "area_percent_of_strongest": "<1", "kinetic_energy_and_motion": "Cu 81%"}, {"frequency_cm-1": 113, "symmetry": "A″", "area_percent_of_strongest": "<1", "kinetic_energy_and_motion": "Cu 86%"}, {"frequency_cm-1": 145, "symmetry": "A′", "area_percent_of_strongest": 9, "kinetic_energy_and_motion": "Cu 55%, Se 31%"}, {"frequency_cm-1": 167, "symmetry": "A″", "area_percent_of_strongest": 13, "kinetic_energy_and_motion": "Cu 40%, Se 36%"}, {"frequency_cm-1": 170, "symmetry": "A′", "area_percent_of_strongest": 5, "kinetic_energy_and_motion": "Se 29%, Cd 27%, Cu 22%"}, {"frequency_cm-1": 205, "symmetry": "A″", "area_percent_of_strongest": 19, "kinetic_energy_and_motion": "Se 34%, S 33%, Si 16%"}, {"frequency_cm-1": 206, "symmetry": "A′", "area_percent_of_strongest": 16, "kinetic_energy_and_motion": "Se 46%, S 25%"}, {"frequency_cm-1": 263, "symmetry": "A″", "area_percent_of_strongest": 16, "kinetic_energy_and_motion": "S 86%"}, {"frequency_cm-1": 266, "symmetry": "A′", "area_percent_of_strongest": 59, "kinetic_energy_and_motion": "S 72%"}, {"frequency_cm-1": 273, "symmetry": "A″", "area_percent_of_strongest": 36, "kinetic_energy_and_motion": "S 91%"}, {"frequency_cm-1": 284, "symmetry": "A′", "area_percent_of_strongest": 14, "kinetic_energy_and_motion": "S 90%"}, {"frequency_cm-1": 294, "symmetry": "A′", "area_percent_of_strongest": 36, "kinetic_energy_and_motion": "S 84%"}, {"frequency_cm-1": 296, "symmetry": "A″", "area_percent_of_strongest": 26, "kinetic_energy_and_motion": "S 90%"}, {"frequency_cm-1": 338, "symmetry": "A′", "area_percent_of_strongest": 100, "kinetic_energy_and_motion": "S 68%, Si 20%"}, {"frequency_cm-1": 436, "symmetry": "A′", "area_percent_of_strongest": 8, "kinetic_energy_and_motion": "Si 61%, S 35%; stretches Si–Se and Si–S"}, {"frequency_cm-1": 469, "symmetry": "A″", "area_percent_of_strongest": "<1", "kinetic_energy_and_motion": "Si 59%, S 41%; stretches Si–S"}, {"frequency_cm-1": 494, "symmetry": "A′", "area_percent_of_strongest": "<1", "kinetic_energy_and_motion": "Si 63%, S 37%; stretches Si–S"}], "optical_modes_by_where_symmetry_allows_them": {"Raman and infrared": "12A′ + 9A″"}, "mean_electronic_permittivity": 7.16}, "ground_state": {"method": "r²SCAN", "program": "dft", "energy_above_hull_meV_per_atom": 14, "magnetic_order": "none"}, "notes_on_the_results": {"notes": ["In the vibration at 338 cm⁻¹, with the largest move of an atom taken as 0.1 Å, the first-order changes of length include +0.05 to +0.06 Å for Si–S (2.15 Å long), +0.14 Å for Si–Se (2.28 Å long), −0.05 to −0.02 Å for Cu–S (2.29 to 2.30 Å long) and −0.06 to +0.02 Å for Cd–S (2.55 to 2.56 Å long).", "For the three strongest lines, the sites with at least 15% of the kinetic energy are: S2 (50%), Si (20%) and S1 (18%) in the A′ line at 338 cm⁻¹; S2 (69%) in the A′ line at 266 cm⁻¹; S1 (53%) and S2 (38%) in the A″ line at 273 cm⁻¹. An element's sites are numbered in the structure's order.", "With a least direct gap of only 1.24 eV in r²SCAN, the Raman strengths are rough, and in our test a gap of 1.2 eV gave ZnO the wrong strongest line. They grow fast as a gap narrows, so any error in the gap shows in them, and a laser of 2.33 eV that is near the real gap, or above it, gives other strengths, by resonance.", "Polar modes are given at their transverse frequencies, with only the Raman area that is scattered within about 15 cm⁻¹ of those. Their longitudinal and oblique waves scatter at other frequencies, up to 519 cm⁻¹, and are left out of the lines, the total and the shares.", "A separate calculation of its harmonic spectrum, by frozen waves, found no imaginary mode at its own wavevectors."]}, "run_times": {"this_property": ["r²SCAN DFPT Γ-point phonons, permittivity and Born charges with their ground state (8 atoms, 128 k-points, further k-points of its own for the field's response): 3.9 min on 16 vCPUs (Intel Xeon).", "r²SCAN DFPT Raman tensors and χ⁽²⁾ with their ground state (8 atoms, 4×4×4 k-mesh, 900-point k-mesh for the density and further k-points of its own for the field's response): 12 min on 16 vCPUs (AMD EPYC).", "Together these used 4.1 vCPU-hours."]}}